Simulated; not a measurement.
{"property": "capture of carriers at a defect's level", "host": "wurtzite ZnO", "formula": "ZnO", "space_group": "P6_3mc", "defect": "Ag on a site of Zn next to S on a site of O", "symbol": "Ag_Zn–S_O", "level": "(+1/0)", "series": ["Capture at the levels of Ag_Zn–S_O in wurtzite ZnO", "Capture at the (+1/0) level of Ag_Zn in wurtzite ZnO, alone and with a neighbouring defect", "Capture at the (+1/0) level of S_O in wurtzite ZnO, alone and with a neighbouring defect"], "method": "Every value is calculated by DFT, and not measured, in our plane-wave PAW DFT code. Each is under its method's name: the screened hybrid HSE06; DD-r²SCAN, which is r²SCAN with a share of 1/ε∞ = 0.229 of unscreened exact exchange; the middle-range hybrid HISS; or plain r²SCAN, whose gap is too narrow. The cell has 140 sites, on r²SCAN's lattice, with one mean-value k-point and smooth cutoffs centred on 510 eV (HSE06 and HISS) and 540 eV (DD-r²SCAN and r²SCAN). Each charge's start came from a search of many sites, shapes and spins in r²SCAN and HSE06, on an earlier build. HSE06 relaxed those starts. To find two states that a downhill path joins, one charge's structure is then given the other charge and relaxed. Each method relaxed both states at those spins, and followed each along the line through the minima, with closed shells kept unpolarised. Lower electronic states were searched for at both minima's structures, and not at the other points. The points take a looser SCF tolerance than the default, which moved a test's energy by under 0.2 meV. Where the carrier leaves its orbital on the defect, the difference of the two curves is extended as a straight line. Levels have Kumagai and Oba's correction (Phys. Rev. B 89, 195205), and count from that method's own band edges. The ions beyond the cell are added, as a second vibration that a point charge displaces, to the relaxation energies, Huang–Rhys factors, light, barriers and cross-sections. Cross-sections follow Alkauskas, Yan and Van de Walle (Phys. Rev. B 90, 075202), on each method's anharmonic curves. All take HSE06's electron–phonon coupling with the bands within 26 meV of the edge, uncorrected for the cell's charge, and a point charge's Sommerfeld factor at HSE06's harmonic mean mass. That analysis is by our own code. There is no spin–orbit coupling, dispersion term, vibrational entropy or narrowing of the gap by vibrations.", "lab_check": {"result": "This kind missed most of the marks that were set before it was compared with measurements. Only its levels passed. The figures are HSE06's, mostly for Si, Ge and GaN, and no gate oxide or silicon nitride was checked.", "levels": "Passed in HSE06 and DD-r²SCAN, and missed in the other two. 55 of 57 were found, and missed by 0.13 eV on average (10% of the gap), and by up to 0.67. DD-r²SCAN's missed by 0.13, HISS's by 0.18 and r²SCAN's by 0.28. Differences within a host missed by 0.14 eV, which is 90% of their mean size, though those over 0.2 eV had the right sign in 93% of pairs. The only three in oxides (Ga₂O₃ and ZnO) were all about 0.4 eV too shallow (34 to 71% of their depth). HSE06's gaps of GaN and AlN are 8% too narrow, and the other hybrids' 5 to 16% too wide. Oxides' gaps may be further off.", "relaxation_energies": "Missed. 20 were too large by 0.17 eV on average (53% of the measured mean), as an offset and not a factor, and the other hybrids' were larger still. In GaN about 0.07 eV of that comes from how the measured ones are defined. Changes within a host were good to 28%, and those over 0.1 eV had the right sign in 96% of pairs. Ten phonon energies were 37% too low, largely as they leave out the ions beyond the cell.", "light": "Missed. All 16 energies were too low, by 0.45 eV on average (17%; DD-r²SCAN's missed by 12% and HISS's by 11%) and by up to 1.3 in ZnO, though changes over 0.2 eV within a host all had the right sign. Ten widths in GaN were within 11% on average, but their order was unreliable.", "cross_sections": "Missed badly. 30 of 44 got a value. The 16 that release under three times their relaxation energy were off by a median factor of 10, and by up to 10⁵. The other 14 were off by a median factor of about 6,000, and by up to 10¹⁰ or more, nearly all too low, as were all 7 at attractive centres.", "barriers": "Missed. The cross-sections' own had a value for only 11, which missed by 0.02 eV on average, or as much as their size. Of the 16 classical barriers on the curves, 8 were under 0.1 eV, and the rest were 0.12 to 2.3 eV. So a high barrier or a small cross-section here doesn't show that the real capture is slow."}, "known_error": "A random sample, of 69 levels of 25 defects, was repeated in HSE06 in a cell about twice as large, at one k-point. In gaps over 2 eV the levels moved by 0.3% of the gap on average, the relaxation energies by 1.5% of their mean and the barriers by 5% of theirs. In narrower gaps those were 1.3%, 7% and 27%, the last mostly in a few cases. Cross-sections typically moved under twofold, but at worst by over 10⁵ (in Ge). By the later, fuller set of those repeats, about one in nine distances between the minima, and one in seven Huang–Rhys factors, moved by 10% or more. Searching 26 crossings in all coordinates changed their barriers by about 20% of their mean, and lowered 5 by over 0.1 eV. In a small cell, VASP's HSE06 repeated 172 sums of the two relaxation energies to 0.3% of their mean in the wider gaps, and to 0.5% in the narrower. In one more it ended in another electronic state, and was 55% higher. A barrier that rests on an extended curve is rough. Searching 61 defects again, with three times the random moves, found a lower state at 7 of their 183 stable charges (4%).", "definitions": "Q is the mass-weighted distance along the straight line from the higher charge's minimum (x = 0) to the lower's (x = 1). A charge's relaxation energy is its energy at the other's structure above its own minimum. Its phonon energy is from the cell's curvature along Q about that minimum, and its Huang–Rhys factor counts the phonons in its relaxation. A barrier on the curves is the least classical energy at which the two states meet, with the carrier at its band's edge. Tunnelling or a crossing off the line can make a real activation energy far lower, and a repulsive centre's field adds to it. Marcus's is (released − λ)²/4λ, for the mean relaxation energy λ, where the two are within twofold. A capture is inverted if it releases more than the final charge's relaxation energy. Light's energies are vertical ones, between the level and that band's edge. They're given where they lie in the gap and both charges keep the carrier on the defect, and don't show that it glows. A width is at half height, for a Gaussian. It takes one vibration along the line for all those in the cell, and so is narrower than they would give wherever soft and stiff ones both take part. A cross-section is for direct capture by many phonons alone, into one final structure, and is the coefficient over √(3kT/m), with the density-of-states mass. It leaves out capture through excited or hydrogen-like states, other vibrations, Auger capture and light, so a real one can be far larger. The carrier is taken to be in its band, though many oxides trap holes by themselves. A host's atom between the sites, with an empty site beside it, has sometimes just swung aside by about 1 Å, with its bonds whole. A small v is a vacancy.", "notes_with_values_in_HSE06_unless_they_name_another_method": ["Some of these results are doubtful; see the notes after them."], "band_gap_eV": {"HSE06": 2.54, "DD-r²SCAN": 3.35, "HISS": 3.46, "r²SCAN": 1.26}, "level_above_valence_band_eV": {"HSE06": 0.56, "DD-r²SCAN": 0.84, "HISS": 0.83, "r²SCAN": -0.06}, "distance_between_the_minima_u½Å": {"HSE06": 3.81, "DD-r²SCAN": 4.1, "HISS": 4.46, "r²SCAN": 2.74}, "longest_move_of_an_atom_Å": {"HSE06": 0.48, "DD-r²SCAN": 0.5, "HISS": 0.55, "r²SCAN": 0.2}, "part_of_each_relaxation_energy_from_ions_beyond_the_cell_eV": 0.21, "states": [{"charge": 1, "net_spin_μB": 0, "structure_in_HSE06": "One S lies 0.30 Å from a 4-fold site of O, with 1 Ag at 2.25 Å and 3 Zn at 2.31 Å. One Ag lies 0.57 Å from a 4-fold site of Zn, with 4 O at 2.10 to 2.16 Å and 1 S at 2.25 Å. Those two atoms are 2.25 Å apart. Of the host's other atoms, these have drawn apart: O–Zn from 1.98 to 2.78 Å.", "relaxation_energy_eV": {"HSE06": 0.65, "DD-r²SCAN": 0.69, "HISS": 0.81, "r²SCAN": 0.36}, "phonon_energy_meV": {"HSE06": 28, "DD-r²SCAN": 28, "HISS": 30, "r²SCAN": 17}, "Huang_Rhys_factor": {"HSE06": 19.0, "DD-r²SCAN": 20.0, "HISS": 23.0, "r²SCAN": 12.0}}, {"charge": 0, "net_spin_μB": 1, "structure_in_HSE06": "One S lies on a 4-fold site of O, with 3 Zn at 2.27 Å and 1 Ag at 2.32 Å. One Ag lies 0.47 Å from a 4-fold site of Zn, with 4 O at 2.19 to 2.68 Å and 1 S at 2.32 Å. Those two atoms are 2.32 Å apart.", "relaxation_energy_eV": {"HSE06": 1.05, "DD-r²SCAN": 1.09, "HISS": 1.18, "r²SCAN": 0.52}, "phonon_energy_meV": {"HSE06": 35, "DD-r²SCAN": 36, "HISS": 36, "r²SCAN": 18}, "Huang_Rhys_factor": {"HSE06": 27.0, "DD-r²SCAN": 28.0, "HISS": 30.0, "r²SCAN": 20.0}}], "electron_capture": {"reaction": "Ag_Zn–S_O(+1) + e⁻ → Ag_Zn–S_O(0)", "centre": "attractive", "energy_released_eV": {"HSE06": 1.99, "DD-r²SCAN": 2.5, "HISS": 2.63, "r²SCAN": 1.32}, "Marcus's_barrier_eV": {"HSE06": 0.38, "DD-r²SCAN": 0.73, "HISS": 0.67, "r²SCAN": 0.44}, "emitted_light_eV": {"HSE06": 0.94, "DD-r²SCAN": 1.41, "HISS": 1.45, "r²SCAN": 0.8}, "its_width_at_0_K_eV": {"HSE06": 0.4, "DD-r²SCAN": 0.39, "HISS": 0.4, "r²SCAN": 0.35}, "absorbed_light_that_frees_the_carrier_eV": {"DD-r²SCAN": 3.19, "HISS": 3.44}, "doubts_on_the_cross_section": "An attractive centre often captures much faster through its hydrogen-like states.", "direct_multiphonon_cross_section_at_300_K_cm²": {"HSE06": 1.3e-17, "DD-r²SCAN": 2e-21, "HISS": 1.6e-21}, "its_range_among_the_hybrids_in_decades": 3.9, "in_HSE06": {"coupling_eV_per_u½Å": 0.02, "coupling_taken_at": "Ag_Zn–S_O(0)", "Sommerfeld_factor_at_300_K": 8.9, "coefficient_at_300_K_cm³_per_s": 3.1e-10, "cross_section_cm²": {"150 K": 6e-18, "450 K": 3.5e-17}, "its_activation_energy_near_300_K_eV": 0.05}}, "hole_capture": {"reaction": "Ag_Zn–S_O(0) + h⁺ → Ag_Zn–S_O(+1)", "centre": "neutral", "energy_released_eV": {"HSE06": 0.56, "DD-r²SCAN": 0.84, "HISS": 0.83, "r²SCAN": -0.06}, "barrier_on_the_curves_eV": {"HSE06": 0.01, "DD-r²SCAN": 0.02, "HISS": 0.0}, "Marcus's_barrier_eV": {"HSE06": 0.03, "DD-r²SCAN": 0.0, "HISS": 0.01, "r²SCAN": 0.14}, "emitted_light_eV": {"DD-r²SCAN": 0.16}, "absorbed_light_that_frees_the_carrier_eV": {"HSE06": 1.61, "DD-r²SCAN": 1.94, "HISS": 2.02, "r²SCAN": 0.45}, "doubts_on_the_cross_section": "The coupling along the line is very weak, as it is where symmetry forbids it, so other vibrations, or a band just past the edge, may carry the capture.", "direct_multiphonon_cross_section_at_300_K_cm²": {"HSE06": 9.1e-17, "DD-r²SCAN": 6.3e-17, "HISS": 1.3e-16}, "its_range_among_the_hybrids_in_decades": 0.3, "in_HSE06": {"coupling_eV_per_u½Å": 0.0012, "coupling_taken_at": "Ag_Zn–S_O(+1)", "Sommerfeld_factor_at_300_K": 1.0, "coefficient_at_300_K_cm³_per_s": 8.1e-10, "cross_section_cm²": {"150 K": 1.4e-16, "450 K": 6.6e-17}, "its_activation_energy_near_300_K_eV": -0.02}}, "agreement_between_methods": {"the_level_lies": {"in the gap's lower half": "HSE06, DD-r²SCAN and HISS", "outside the gap": "r²SCAN"}, "the_lower_barrier_on_the_curves_is": {"the hole's": "HSE06, DD-r²SCAN, HISS and r²SCAN"}, "the_electron's_capture_is": {"inverted": "HSE06, DD-r²SCAN, HISS and r²SCAN"}, "the_hole's_capture_is": {"not inverted": "HSE06 and r²SCAN", "inverted": "DD-r²SCAN and HISS"}, "range_of_λ_among_the_hybrids_as_percent_of_its_mean": 16}, "atoms_in_HSE06": {"orbital_that_takes_the_carrier": "By Löwdin's projections at x = 0.5 and one k-point, which can make like atoms differ, it has 30% on S1 (mostly p), 26% on Ag1 (mostly d), 9% on O2 (mostly p), 8% on O3 (mostly p), 8% on O4 (mostly p) and 7% on O1 (mostly p), and 2% on the half of the atoms that is furthest from the defect.", "bonds_and_near_distances_that_change_most_Å_from_+1_to_0": ["O1–Zn4 2.785 → 2.021", "O1–Ag1 2.096 → 2.676", "S1–Ag1 2.253 → 2.318", "O7–Zn4 1.905 → 1.966", "Zn4–O6 1.905 → 1.966", "Zn4–O5 1.905 → 1.966"], "columns": "atom | place at x = 0, in Å from the defect's middle | move to x = 1, in Å | moments at x = 0 and 1, in μB | Bader charges likewise", "nearest_atoms": ["S1 | 0.00 0.00 1.13 | 0.00 0.00 0.17 | 0.00 0.28 | -0.67 -0.77", "Ag1 | 0.00 0.00 -1.13 | 0.00 0.00 0.10 | 0.00 0.36 | 0.97 0.76", "O1 | 0.00 -0.01 -3.22 | 0.00 0.00 -0.48 | 0.00 0.03 | -1.20 -1.30", "O2 | 0.00 2.15 -1.21 | 0.00 0.03 -0.07 | 0.00 0.07 | -1.20 -1.25", "O3 | 1.86 -1.10 -1.22 | 0.02 -0.01 -0.07 | 0.00 0.07 | -1.21 -1.25", "O4 | -1.86 -1.09 -1.22 | -0.02 -0.01 -0.07 | 0.00 0.06 | -1.21 -1.26", "Zn1 | 1.82 -1.07 2.06 | 0.01 -0.01 0.03 | 0.00 0.01 | 1.24 1.23", "Zn2 | -1.82 -1.07 2.06 | -0.01 -0.01 0.03 | 0.00 0.01 | 1.24 1.23", "Zn3 | 0.00 2.11 2.07 | 0.00 0.01 0.04 | 0.00 0.01 | 1.24 1.23", "Zn4 | 0.00 -0.01 -6.01 | 0.00 0.00 0.29 | 0.00 0.00 | 1.29 1.30", "O5 | 0.00 1.86 -6.35 | 0.00 -0.02 -0.02 | 0.00 0.00 | -1.30 -1.31", "O6 | 1.62 -0.95 -6.36 | -0.01 0.01 -0.01 | 0.00 0.00 | -1.30 -1.31", "O7 | -1.62 -0.95 -6.36 | 0.01 0.01 -0.01 | 0.00 0.00 | -1.30 -1.31"]}, "curves_in_HSE06": {"columns": "x | Q in u½Å | the cell's energy in eV above its own minimum, of Ag_Zn–S_O(+1) | of Ag_Zn–S_O(0). Brackets mark a point that the curve leaves out, as one charge's electrons are changing their state there or before it, and a dash one that wasn't obtained.", "points": ["-0.84 | -3.20 | 2.683 | (5.095)", "-0.68 | -2.60 | 1.459 | 3.582", "-0.50 | -1.90 | 0.616 | 2.361", "-0.42 | -1.60 | 0.394 | 1.982", "0.00 | 0.00 | 0.000 | 0.840", "0.25 | 0.95 | 0.060 | 0.510", "0.50 | 1.90 | 0.173 | 0.273", "0.75 | 2.86 | 0.291 | 0.089", "1.00 | 3.81 | 0.445 | 0.000", "1.34 | 5.10 | 1.059 | 0.380", "1.41 | 5.37 | 1.334 | 0.620", "1.56 | 5.93 | 2.243 | 1.468", "1.68 | 6.39 | (3.505) | 2.694"]}, "host_crystal": {"primitive_cell_Å": ["3.2354 0.0000 0.0000", "-1.6177 2.8020 0.0000", "0.0000 0.0000 5.2115"], "supercell_matrix": [[2, 4, -1], [1, -3, -1], [-4, -3, -1]], "nearest_image_Å": 12.4, "means_over_directions_in_r²SCAN": {"optical_permittivity": 4.36, "static_permittivity": 9.08, "mean_longitudinal_optical_phonon_meV": 70}, "masses_of_one_band_and_valley_in_HSE06": {"electron": {"density_of_states": 0.25, "harmonic_mean": 0.25}, "hole": {"density_of_states": 1.7, "harmonic_mean": 0.7}}}, "notes_on_the_results": {"notes_with_values_in_HSE06_unless_they_name_another_method": ["Ag_Zn–S_O(+1) is never the lowest charge (a negative U), by at least 0.19 eV: +3 and 0 are equal at 0.74 eV from the valence band's edge.", "In r²SCAN the search's lowest Ag_Zn–S_O(+1) had a net spin of 2 μB, but that method's values here are at HSE06's spin.", "At the other charge's structure Ag_Zn–S_O(+1) has a lower electronic state than the one whose values are given: by 0.05 eV in HSE06 (net spin 0 μB), 0.09 eV in DD-r²SCAN (net spin 0 μB), 0.06 eV in HISS (net spin 0 μB) and 0.11 eV in r²SCAN (net spin 2 μB).", "In r²SCAN an atom ended over 0.25 Å from its start, so the values are for another structure than HSE06's.", "In r²SCAN the level lies outside the gap, so one of the two charges would give up its carrier to a band."]}, "run_times": ["HSE06 relaxation and search for lower electronic states in our DFT code, 3 runs (140 atoms): 22 to 26 s each on one H100.", "HSE06 in our DFT code: both charges' relaxations, the points of both curves, and the searches for lower electronic states (140 atoms): 409 s on one H100.", "HSE06 relaxation of the perfect supercell, and band edges in the primitive cell, in our DFT code (140 atoms): 13 s on one H200.", "HSE06 electron–phonon couplings with the band edges in our DFT code (140 atoms): 100 s on one H100.", "DD-r²SCAN in our DFT code: both charges' relaxations, the points of both curves, and the searches for lower electronic states (140 atoms): 327 s on one H100.", "DD-r²SCAN relaxation of the perfect supercell, and band edges in the primitive cell, in our DFT code (140 atoms): 17 s on one H200.", "HISS in our DFT code: both charges' relaxations, the points of both curves, and the searches for lower electronic states (140 atoms): 282 s on one H100.", "HISS relaxation of the perfect supercell, and band edges in the primitive cell, in our DFT code (140 atoms): 26 s on one H200.", "r²SCAN in our DFT code: both charges' relaxations, the points of both curves, and the searches for lower electronic states (140 atoms): 1,235 s on 32 vCPUs (AMD EPYC 9755).", "r²SCAN relaxation of the perfect supercell, and band edges in the primitive cell, in our DFT code (140 atoms): 12 s on 32 vCPUs (AMD EPYC)."]}